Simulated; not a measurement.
{"formula": "Cs2BaThS4", "space_group": "P2/m", "property": "band gap under pressure", "method": {"name": "r²SCAN+rVV10, from cells of slightly less and more volume with the shape and atoms relaxed, at 0 K", "program": "dft", "known_error": "In our tests of r²SCAN on nine mostly stiff crystals without moments, the gap's dE/d ln V was on average 1.0 eV from the measured one and its dE/dP 7 meV per GPa, though a soft crystal's error per GPa can be many times that."}, "notes": ["The slopes leave out spin–orbit coupling, which can change them.", "The remaining notes are on the crystal's structure and ground state.", "The gap in r²SCAN+rVV10 is typically 20 to 30% too narrow, by our tests."], "structure": {"cell": {"a": 7.734, "b": 4.359, "c": 8.4, "beta": 107.38}, "sites": [["Cs", "1a", 0, 0, 0], ["Cs", "1e", 0.5, 0.5, 0], ["Ba", "1f", 0, 0.5, 0.5], ["Th", "1g", 0.5, 0, 0.5], ["S", "2m", 0.2674, 0, 0.6932], ["S", "2n", 0.296, 0.5, 0.3117]], "relaxed_in": "r²SCAN+rVV10", "starting_structure": "a calculated one from the Alexandria database"}, "values": {"gap_slope_with_pressure_meV_per_GPa": -35.1, "gap_slope_with_log_volume_eV": 1.31, "least_direct_gap_slope_with_log_volume_eV": 1.59, "hydrostatic_bulk_modulus_GPa": 37.4}, "ground_state": {"method": "r²SCAN+rVV10", "program": "dft", "energy_above_hull_meV_per_atom": 0, "band_gap_eV": 2.45, "band_gap_with_spin_orbit_eV": 2.43, "magnetic_order": "none"}, "notes_on_the_results": {"notes": ["With 2% less and more volume (steps of 0.02 in ln V), and the shape and atoms relaxed, the pressure changes by +0.78 and −0.71 GPa, which is a bulk modulus of 37.4 GPa. Each 1% of volume changes a by 0.32%, b by 0.32% and c by 0.38%, and the angles too.", "The r²SCAN+rVV10 gap changes by −28 meV when squeezed and by +24 meV when stretched, so dE/d ln V is 1.31 eV and dE/dP is −35.1 meV per GPa.", "The least direct gap changes by −33 meV when squeezed and by +30 meV when stretched, so its dE/d ln V is 1.59 eV and its dE/dP is −42.5 meV per GPa."]}, "run_times": {"this_property": ["r²SCAN+rVV10 relaxation in a fixed cell, 7 runs (8 atoms, 140 k-points): from 6 s (3 steps) to 19 s (4 steps) on 16 vCPUs, summing to 87 s.", "r²SCAN+rVV10 single point with band energies (8 atoms, 36 k-points, bands at 61 k-points): 24 s on 4 vCPUs (Intel Xeon).", "r²SCAN+rVV10 single point with band energies, 2 runs (8 atoms, 36 k-points, bands at 61 k-points): 6 to 8 s each on 16 vCPUs (Intel Xeon).", "Together these used 29 vCPU-minutes."]}}